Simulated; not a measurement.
{"formula": "CrFeSi2", "space_group": "P2_1", "property": "altermagnetism and spin splitting", "method": {"name": "r²SCAN", "program": "dft", "known_error": "Its classing of a given order agreed with a second analysis for all 137 antiferromagnets in our tests, so it is as sure as the calculated order and structure."}, "notes": ["The remaining notes are on the crystal's structure and ground state.", "r²SCAN puts the magnetic metals Cr, Fe and Co too low in energy beside many of their compounds, so one that has been made can seem unstable, most of all where that element is among its competing phases.", "r²SCAN can give a metal moments that are too large, or that the real one lacks, and can choose the wrong order."], "caution": "The crystal's structure or ground state is in some doubt; see the notes after the results.", "structure": {"cell": {"a": 4.489, "b": 4.58, "c": 4.513, "beta": 90.64}, "sites": [["Cr", "2a", 0.1421, 0, 0.106], ["Fe", "2a", 0.3618, 0.7258, 0.6204], ["Si", "2a", 0.1612, 0.207, 0.5946], ["Si", "2a", 0.3386, 0.5131, 0.1053]], "relaxed_in": "r²SCAN", "starting_structure": "a calculated one from the Materials Project"}, "values": {"is_altermagnet": false, "largest_spin_moment_within_a_sphere_μB": 1.5, "best_other_order_less_best_altermagnet_meV_per_magnetic_atom": -39}, "ground_state": {"method": "r²SCAN", "program": "dft", "energy_above_hull_meV_per_atom": 47, "magnetic_order": "antiferromagnetic", "kind_of_order_is_decided_in_this_method": false}, "notes_on_the_results": {"notes": ["In the calculated order, spins are parallel out to 2.79 Å, and opposed in all of the Cr–Fe pairs at 2.81 Å and in all of the Fe–Fe pairs at 2.83 Å. The real crystal's pattern can be another.", "It isn't an altermagnet, since a translation takes one spin's atoms to the other's, which makes the two spins' bands the same at every k-point. Of the orders that were searched, the best altermagnet lies 39 meV per Cr or Fe atom higher. That compares the best order of each sort on the structure and k-points of the search's rougher runs, and so leaves out what each gains by relaxing.", "The remaining notes are on the crystal's structure and ground state.", "The magnetic order is undecided, since the lowest states are too close to rank with confidence."]}}